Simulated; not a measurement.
{"material": "amorphous SiO₂/largely crystalline HfO₂ with an oxide layer of 75% Ca and 25% La", "family": "dipole layers between amorphous silica and largely crystalline hafnia", "design": {"dopant": "La", "codopant": "Ca", "share": 75}, "added_cations_1e14_per_cm2": {"Ca": 5.44, "La": 1.81}, "method": "Learned potentials made this structure. NEP89 quenched the two films, and PET-MAD relaxed them, and then, with every mass set to 25 u, melted the middle of the stack at 5000 K, held it at 3200 K for 4.5 ps, cooled it to 1400 K in 9 ps and then to 100 K, and relaxed it. r²SCAN at 500 eV (PAW, Γ point, dipole correction) then relaxed it for up to 12 steps, towards 0.12 eV/Å. Atoms tagged 0 stayed where the potentials put them, and those tagged 2 moved as one body. The undoped stacks' and crystalline oxides' values were calculated beforehand in the DFT code, with the same PAW files. A threshold shift is the vacuum step of a blank, which is the same stack with a layer of HfO₂, less this stack's.", "check_against_measurements": "This method missed its check: for six elements, differences between mean shifts were 0.32 V off, where 0.25 was allowed and predicting no change gives 0.44. That supports a large change's direction, and not its size. The other quantities are unchecked. No measured shift was compared for Ca.", "limits": "There is no silicon channel, gate metal or fixed charge, and the layer was put at the interface by hand. The potentials have no explicit long-range electrostatics. PET-MAD's energies favour large dipoles more than r²SCAN's do, so it probably exaggerates differences between layers. The slab's free faces can set its gap. The melt's height is fixed by an assumed volume for each oxide, which the added thickness mostly repeats.", "note": "This is one small glass. Its step scatters from glass to glass by 0.6 to 1.2 V, depending on the layer, so only the mean of many is a prediction. A state's shares are as the DFT code divides it among the atoms, and another division would give other shares.", "zero_of_the_shifts": "The blank only adds HfO₂ to HfO₂, which should shift nothing, yet its vacuum step lies 0.26 ± 0.05 V from that of the stack with no layer, for an unknown cause. So the zero of these shifts is unsure by about that much, and those from the blank were mostly more negative than the measured ones.", "threshold_shift_of_all_cells_V": {"mean": -0.811, "standard_error": 0.077, "cells": 128, "mean_from_the_stack_with_no_layer": -0.547}, "r2SCAN": {"vacuum_step_hafnia_less_silica_eV": -0.864, "slab_gap_eV": 4.296, "highest_filled_state_shares": {"O": 0.94, "Si": 0.03, "Hf": 0.0, "Ca": 0.03, "La": 0.0}, "lowest_empty_state_shares": {"O": 0.41, "Si": 0.0, "Hf": 0.57, "Ca": 0.01, "La": 0.0}, "threshold_shift_V": -0.532, "largest_force_left_eV_per_angstrom": 0.058, "dopants": {"Ca": {"effective_coordination_number": 4.81, "oxygen_bond_angstrom": 2.379, "share_of_its_oxygens_on_Si": 0.64, "share_of_its_oxygens_on_Hf": 0.46}, "La": {"effective_coordination_number": 5.39, "oxygen_bond_angstrom": 2.423, "share_of_its_oxygens_on_Si": 0.33, "share_of_its_oxygens_on_Hf": 0.67}}, "Si_O_Si_bridges": 41, "oxygens_on_one_Si": 14, "O_O_bonds": 0}, "structure_from_the_learned_potentials": {"cell_angstrom": [10.5, 10.5, 29.0], "elements": "O O Si O Si O O O O O Si Si O O O O O O O Si O O Si O O O O O Si O O O O Si O Si O Si O O Si O O O Si O O O Si O Si Si Si Si Si O O O O O O O O O Si Si Si Si O Si O Si O O O Hf O O O O O O O Hf Hf O O O O O Hf Hf O O O O O O Hf Hf O O Hf O Hf O O Hf Hf O Hf Hf O O Hf O Hf O O Hf O O O O O O Hf O Hf O O Hf O O O Hf O Hf Hf O O Hf Hf O Ca Ca Ca O O Ca La O O O O O Ca O O La Ca", "tags": "11101100100001111100010011001010101110101001101101000000001100000111111121221212111222211121221111211111122112211222122221212222112211121122211211111111111111111", "positions_angstrom": [[4.748, 3.058, 11.025], [10.113, 4.287, 9.543], [1.371, 0.713, 9.473], [2.556, 7.418, 8.843], [0.058, 10.095, 13.082], [3.608, 1.435, 14.846], [2.048, 0.667, 8.016], [3.734, 3.728, 6.082], [1.421, 9.636, 9.921], [0.396, 8.59, 7.799], [4.088, 7.032, 8.493], [5.14, 9.681, 6.964], [4.251, 5.845, 7.405], [0.923, 8.701, 13.145], [6.446, 10.333, 12.847], [8.856, 4.617, 12.07], [0.572, 7.222, 10.314], [3.011, 6.643, 11.702], [7.866, 5.01, 7.694], [4.957, 4.532, 6.767], [5.914, 10.472, 8.165], [8.241, 10.485, 9.454], [1.022, 4.642, 8.656], [4.654, 8.32, 7.703], [7.774, 0.384, 15.105], [4.312, 0.486, 11.528], [7.579, 8.41, 7.994], [7.849, 2.363, 8.433], [8.913, 3.974, 10.629], [9.134, 9.117, 5.922], [0.434, 0.614, 11.906], [1.551, 3.405, 7.744], [7.397, 4.329, 10.037], [1.189, 8.236, 9.147], [6.289, 9.218, 10.406], [1.614, 6.112, 11.09], [4.517, 8.578, 12.084], [7.139, 3.821, 8.513], [2.756, 2.37, 12.645], [9.204, 5.132, 5.55], [4.588, 7.016, 11.494], [6.347, 9.361, 5.888], [3.873, 10.435, 6.291], [1.999, 5.054, 9.874], [5.461, 9.828, 11.67], [7.524, 7.031, 5.807], [9.301, 6.709, 14.474], [0.494, 0.455, 14.409], [2.306, 0.413, 6.432], [2.372, 1.718, 10.259], [7.704, 5.474, 6.145], [7.001, 9.549, 8.989], [0.225, 5.644, 5.938], [2.143, 3.384, 6.203], [7.676, 8.526, 6.369], [5.615, 3.677, 7.984], [6.231, 4.824, 5.738], [2.024, 1.841, 5.699], [4.863, 6.844, 9.874], [8.848, 2.334, 10.829], [0.423, 7.21, 5.482], [0.58, 5.734, 7.532], [1.295, 9.807, 5.767], [1.266, 4.502, 5.374], [0.193, 8.676, 6.207], [3.215, 2.848, 14.177], [7.794, 6.933, 15.025], [8.842, 1.473, 9.427], [6.884, 5.571, 14.824], [7.594, 9.802, 13.906], [8.978, 9.624, 13.042], [3.629, 2.0, 11.256], [9.276, 6.706, 21.792], [9.127, 5.772, 18.023], [7.526, 9.458, 23.565], [5.779, 8.169, 23.186], [5.398, 9.932, 17.462], [2.28, 4.186, 21.602], [4.156, 5.172, 19.898], [4.03, 1.776, 23.624], [5.877, 5.091, 17.869], [4.004, 10.232, 19.968], [1.597, 5.262, 17.297], [9.282, 2.927, 23.19], [0.528, 0.342, 22.091], [5.784, 4.178, 21.605], [0.532, 1.776, 23.619], [4.489, 2.48, 19.248], [0.147, 3.228, 18.606], [3.781, 3.912, 16.891], [9.277, 8.17, 23.184], [5.887, 9.504, 19.414], [4.023, 9.46, 23.56], [7.527, 7.018, 23.612], [4.288, 6.52, 16.344], [3.088, 8.773, 15.229], [5.34, 7.67, 18.7], [2.65, 9.893, 17.696], [7.528, 5.587, 22.086], [8.118, 1.747, 16.589], [7.812, 8.429, 19.223], [0.525, 7.829, 16.477], [2.137, 9.293, 19.506], [0.687, 0.308, 19.957], [3.612, 5.599, 18.03], [4.025, 7.02, 23.611], [4.028, 4.215, 23.557], [3.983, 8.479, 16.945], [9.227, 9.916, 19.424], [0.523, 9.461, 23.556], [4.026, 5.589, 22.086], [7.179, 6.726, 18.355], [7.441, 5.418, 20.003], [7.532, 1.774, 23.626], [4.028, 0.342, 22.098], [0.53, 4.217, 23.553], [5.476, 4.54, 15.821], [5.782, 9.428, 21.607], [2.278, 6.708, 21.788], [5.782, 2.924, 23.192], [2.281, 1.456, 21.803], [7.438, 0.285, 19.986], [5.778, 6.702, 21.795], [0.226, 8.48, 19.173], [2.275, 9.432, 21.602], [9.28, 4.181, 21.602], [2.281, 2.928, 23.188], [5.781, 1.453, 21.81], [0.918, 3.364, 16.685], [9.164, 0.337, 17.662], [9.278, 1.456, 21.806], [7.529, 0.339, 22.099], [2.64, 7.453, 18.484], [7.557, 7.353, 16.562], [5.689, 6.218, 12.249], [2.277, 8.172, 23.181], [0.8, 5.668, 12.384], [5.882, 3.809, 19.518], [0.527, 5.591, 22.08], [7.532, 4.214, 23.56], [9.272, 9.431, 21.605], [9.24, 4.296, 19.443], [0.426, 6.732, 18.162], [0.528, 7.021, 23.607], [9.354, 6.856, 12.277], [6.212, 4.18, 12.262], [2.089, 2.609, 19.715], [0.383, 5.586, 19.965], [1.865, 1.829, 17.3], [0.33, 2.55, 13.043], [1.394, 6.965, 14.616], [7.691, 3.03, 18.784], [7.175, 8.265, 14.234], [9.616, 2.79, 15.931], [1.797, 3.478, 14.743], [4.48, 3.881, 14.142], [2.894, 10.168, 13.495], [6.374, 2.767, 16.245], [10.404, 1.306, 9.093], [4.189, 1.48, 17.133], [0.712, 10.215, 16.492]]}, "structure_after_r2SCAN": {"cell_angstrom": [10.5, 10.5, 29.0], "elements": "O O Si O Si O O O O O Si Si O O O O O O O Si O O Si O O O O O Si O O O O Si O Si O Si O O Si O O O Si O O O Si O Si Si Si Si Si O O O O O O O O O Si Si Si Si O Si O Si O O O Hf O O O O O O O Hf Hf O O O O O Hf Hf O O O O O O Hf Hf O O Hf O Hf O O Hf Hf O Hf Hf O O Hf O Hf O O Hf O O O O O O Hf O Hf O O Hf O O O Hf O Hf Hf O O Hf Hf O Ca Ca Ca O O Ca La O O O O O Ca O O La Ca", "tags": "11101100100001111100010011001010101110101001101101000000001100000111111121221212111222211121221111211111122112211222122221212222112211121122211211111111111111111", "positions_angstrom": [[4.778, 2.96, 11.024], [10.123, 4.292, 9.544], [1.38, 0.69, 9.462], [2.556, 7.418, 8.843], [0.067, 9.781, 13.134], [3.685, 1.05, 14.724], [2.048, 0.667, 8.016], [3.734, 3.728, 6.082], [1.422, 9.624, 9.926], [0.396, 8.59, 7.799], [4.088, 7.032, 8.493], [5.14, 9.681, 6.964], [4.251, 5.845, 7.405], [0.922, 8.376, 13.064], [6.493, 10.018, 12.95], [8.804, 4.664, 12.047], [0.578, 7.188, 10.294], [2.983, 6.594, 11.708], [7.866, 5.01, 7.694], [4.957, 4.532, 6.767], [5.914, 10.472, 8.165], [8.234, 10.496, 9.454], [1.022, 4.642, 8.656], [4.654, 8.32, 7.703], [7.812, -0.101, 15.248], [4.425, 0.392, 11.541], [7.579, 8.41, 7.994], [7.849, 2.363, 8.433], [8.914, 3.991, 10.632], [9.134, 9.117, 5.922], [0.282, 0.378, 11.993], [1.551, 3.405, 7.744], [7.394, 4.32, 10.029], [1.189, 8.236, 9.147], [6.339, 9.149, 10.406], [1.612, 6.061, 11.05], [4.518, 8.479, 12.052], [7.139, 3.821, 8.513], [2.77, 2.173, 12.625], [9.204, 5.132, 5.55], [4.567, 6.917, 11.485], [6.347, 9.361, 5.888], [3.873, 10.435, 6.291], [2.041, 5.04, 9.831], [5.522, 9.703, 11.7], [7.524, 7.031, 5.807], [9.362, 6.363, 14.414], [0.626, 0.033, 14.471], [2.306, 0.413, 6.432], [2.406, 1.618, 10.282], [7.704, 5.474, 6.145], [7.001, 9.549, 8.989], [0.225, 5.644, 5.938], [2.143, 3.384, 6.203], [7.676, 8.526, 6.369], [5.615, 3.677, 7.984], [6.231, 4.824, 5.738], [2.024, 1.841, 5.699], [4.856, 6.799, 9.87], [8.853, 2.345, 10.84], [0.423, 7.21, 5.482], [0.58, 5.734, 7.532], [1.295, 9.807, 5.767], [1.266, 4.502, 5.374], [0.193, 8.676, 6.207], [3.29, 2.506, 14.155], [7.838, 6.457, 14.941], [8.842, 1.481, 9.441], [6.964, 5.09, 14.626], [7.611, 9.402, 14.006], [8.999, 9.243, 13.137], [3.686, 1.875, 11.262], [9.442, 5.942, 21.751], [9.299, 5.12, 17.982], [7.692, 8.695, 23.524], [5.945, 7.406, 23.144], [5.522, 9.275, 17.414], [2.447, 3.422, 21.561], [4.338, 4.434, 19.85], [4.196, 1.012, 23.583], [6.033, 4.465, 17.835], [4.162, 9.538, 19.948], [1.779, 4.609, 17.362], [9.448, 2.164, 23.149], [0.694, -0.422, 22.05], [5.95, 3.414, 21.564], [0.698, 1.012, 23.578], [4.712, 1.763, 19.123], [0.329, 2.523, 18.61], [3.963, 3.322, 16.825], [9.443, 7.407, 23.143], [6.03, 8.82, 19.362], [4.19, 8.697, 23.518], [7.694, 6.255, 23.571], [4.435, 5.932, 16.313], [3.21, 8.274, 15.156], [5.495, 6.992, 18.694], [2.802, 9.269, 17.674], [7.694, 4.823, 22.044], [8.286, 1.297, 16.715], [7.983, 7.772, 19.148], [0.697, 7.213, 16.466], [2.3, 8.615, 19.467], [0.863, -0.374, 19.919], [3.789, 4.994, 18.004], [4.191, 6.257, 23.57], [4.194, 3.452, 23.516], [4.101, 7.887, 16.859], [9.386, 9.265, 19.376], [0.69, 8.698, 23.515], [4.192, 4.826, 22.044], [7.355, 6.063, 18.332], [7.612, 4.676, 19.953], [7.698, 1.01, 23.585], [4.195, -0.422, 22.056], [0.696, 3.453, 23.512], [5.646, 4.028, 15.774], [5.948, 8.665, 21.566], [2.445, 5.945, 21.746], [5.948, 2.161, 23.151], [2.447, 0.693, 21.762], [7.591, -0.404, 19.952], [5.944, 5.939, 21.754], [0.376, 7.815, 19.153], [2.442, 8.668, 21.56], [9.446, 3.418, 21.561], [2.447, 2.164, 23.147], [5.947, 0.69, 21.769], [1.097, 2.766, 16.704], [9.354, -0.237, 17.664], [9.445, 0.693, 21.765], [7.696, -0.424, 22.057], [2.787, 6.808, 18.466], [7.612, 6.681, 16.523], [5.623, 6.095, 12.264], [2.443, 7.409, 23.14], [0.805, 5.504, 12.3], [6.031, 3.14, 19.456], [0.693, 4.828, 22.039], [7.699, 3.451, 23.519], [9.438, 8.668, 21.564], [9.447, 3.645, 19.41], [0.587, 6.098, 18.126], [0.695, 6.257, 23.566], [9.392, 6.855, 12.257], [6.256, 4.093, 12.294], [2.293, 1.809, 19.647], [0.525, 4.898, 19.926], [2.075, 1.215, 17.222], [0.36, 2.242, 13.122], [1.443, 6.514, 14.486], [7.88, 2.354, 18.606], [7.186, 7.849, 14.277], [9.767, 2.301, 15.947], [1.883, 3.126, 14.764], [4.566, 3.515, 14.117], [2.932, 9.753, 13.472], [6.536, 2.26, 16.149], [10.412, 1.299, 9.128], [4.411, 0.89, 16.958], [0.852, 9.655, 16.508]]}, "run_times": ["melt and quench of 2 cells with the learned potential PET-MAD, 64 runs (161 atoms): 1,942 to 5,912 s each on 4 vCPUs (AMD EPYC, Intel Xeon).", "r²SCAN relaxation, 128 runs (161 atoms): 113 to 760 s each on 16 vCPUs (AMD EPYC, Intel Xeon).", "HSE06 single point, 4 runs (161 atoms): 579 to 783 s each on 16 vCPUs (AMD EPYC, Intel Xeon)."]}